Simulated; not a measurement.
{"formula": "KLaTe2", "space_group": "R-3m", "property": "orbital make-up of the electronic states", "method": {"name": "r²SCAN+rVV10, with Löwdin's projections of the states", "program": "our DFT code", "known_error": "In our tests on 61 crystals, our DFT code and VASP agreed within 0.05 eV on a centre and 1 point on a share nine times in ten, but another choice of orbitals often changes a share by 10 to 60% of itself, and typically moves a centre by 0.1 eV, or by 0.3 for an early metal's d and 0.7 for a metal's p."}, "notes": ["Our DFT code projects the states on free atoms' orbitals, made orthogonal by Löwdin's method, and our own script averages over energy, so counts and shares are approximate.", "A shell's centre is the mean energy of the middle 80% of its filled states, over all its element's atoms, and its marks are the means around their 10% and 90% points. Its count includes its share of the bonds, so a formally empty shell has one too.", "Energies are from the valence-band top, and states are counted down to −12 eV, or −17 for K 3p, La 5d, Te 5s and Te 5p. A shell may have gaps between its marks, so its centre is a mean and needn't be a level. Weight in a distant band can pull a mark far out, and the centre too.", "The shares of the highest filled and the lowest empty state are means over any states that are degenerate with them. Those within 0.3 eV can differ, since a flatter band nearby can outweigh that state.", "The rest of the states lies in shells that aren't named, such as most elements' outer s, or in no orbital, as between the atoms. Most metals' empty p shells aren't projected on, so their neighbours' counts and shares take in part of that weight.", "The d shell of La is wide enough to take in part of the neighbours' states, so its weight in the filled states can be too high.", "The f shell of La is empty in the free atom, so its count is mixed in from other states, and its weight in the filled states depends much on the projection.", "r²SCAN puts the empty f levels of La too low, so their share of the lowest empty states can be too high.", "These states are calculated without spin–orbit coupling, which would split Te 5p.", "The remaining notes are on the crystal's structure and ground state.", "The gap in r²SCAN+rVV10 is typically 20 to 30% too narrow, by our tests.", "With spin–orbit coupling a gap in r²SCAN+rVV10 is usually too narrow, so it needn't be nearer the real one than the gap without."], "structure": {"cell": {"a": 4.686, "c": 24.219}, "sites": [["K", "3a", 0, 0, 0], ["La", "3b", 0, 0, 0.5], ["Te", "6c", 0, 0, 0.2402]], "relaxed_in": "r²SCAN+rVV10", "starting_structure": "a measured one from the Crystallography Open Database"}, "values": {"filled_shells": {"K 3p": {"electrons_per_atom": 6.0, "centre_eV": -13.35, "lower_mark_eV": -13.4, "upper_mark_eV": -13.3}, "La 5d": {"electrons_per_atom": 1.8, "centre_eV": null, "lower_mark_eV": null, "upper_mark_eV": -0.9}, "La 4f": {"electrons_per_atom": 0.2, "centre_eV": -0.69, "lower_mark_eV": -2.7, "upper_mark_eV": -0.2}, "Te 5s": {"electrons_per_atom": 1.7, "centre_eV": -9.6, "lower_mark_eV": -9.8, "upper_mark_eV": -9.4}, "Te 5p": {"electrons_per_atom": 4.8, "centre_eV": -1.2, "lower_mark_eV": -2.1, "upper_mark_eV": -0.4}}, "shares_within_0.3_eV_of_the_valence_band_top_percent": {"Te 5p": 89, "La 4f": 6, "La 5d": 3, "the rest": 2}, "shares_within_0.3_eV_of_the_conduction_band_bottom_percent": {"La 5d": 74, "Te 5p": 7, "La 4f": 5, "the rest": 13}, "shares_of_the_highest_filled_state_percent": {"Te 5p": 90, "La 4f": 9, "the rest": 1}, "shares_of_the_lowest_empty_state_percent": {"La 5d": 79, "Te 5p": 6, "the rest": 15}}, "ground_state": {"method": "r²SCAN+rVV10", "program": "our DFT code", "energy_above_hull_meV_per_atom": 0, "magnetic_order": "none"}, "notes_on_the_results": {"notes": ["Part of La 5d lies far down, among the s bands, which pull its lower mark down to −8.2 eV, and can pull its centre too, which comes out at −1.98 eV, so neither is given as a value.", "The highest energy at which K 3p holds most of the states is −13.27 eV, and the next band begins 3.10 eV above that."]}, "run_times": {"this_property": ["Our DFT code, r²SCAN+rVV10 single point with density of states (4 atoms, 6×6×6 k-mesh, 14×14×14 k-mesh for the density of states): 11 s on 16 vCPUs (AMD EPYC)."]}}